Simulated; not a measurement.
{"formula": "Cu5MgO8", "space_group": "F-43m", "property": "band gap and magnetic moments under pressure", "method": {"name": "r²SCAN, from cells of slightly less and more volume with the shape and atoms relaxed, at 0 K", "program": "dft", "known_error": "In our tests of r²SCAN on nine mostly stiff crystals without moments, the gap's dE/d ln V was on average 1.0 eV from the measured one and its dE/dP 7 meV per GPa, though a soft crystal's error per GPa can be many times that, and those tests say nothing of a magnet's slopes."}, "notes": ["The remaining notes are on the crystal's structure and ground state.", "r²SCAN can choose the wrong magnetic order, or give one to a crystal that really has none."], "caution": "Some of these results are doubtful; see the notes after them.", "structure": {"cell": {"a": 8.257}, "sites": [["Cu", "4a", 0, 0, 0], ["Cu", "16e", 0.6241, 0.6241, 0.6241], ["Mg", "4c", 0.25, 0.25, 0.25], ["O", "16e", 0.3863, 0.3863, 0.3863], ["O", "16e", 0.8651, 0.8651, 0.8651]], "relaxed_in": "r²SCAN", "starting_structure": "a calculated one from the Alexandria database"}, "values": {"gap_slope_with_pressure_meV_per_GPa": -0.7, "gap_slope_with_log_volume_eV": 0.13, "least_direct_gap_slope_with_log_volume_eV": 0.04, "log_moment_slope_with_log_volume": 0.11, "hydrostatic_bulk_modulus_GPa": 178}, "ground_state": {"method": "r²SCAN", "program": "dft", "energy_above_hull_meV_per_atom": 31, "band_gap_eV": 0.31, "magnetic_order": "antiferromagnetic"}, "notes_on_the_results": {"notes": ["With 1% less and more volume (steps of 0.01 in ln V), and the shape and atoms relaxed, in the same magnetic order, the pressure changes by +1.82 and −1.75 GPa, which is a bulk modulus of 178 GPa.", "The r²SCAN gap changes by −1 meV when squeezed and by +1 meV when stretched, so dE/d ln V is 0.13 eV and dE/dP is −0.7 meV per GPa.", "The least direct gap changes by −1 meV when squeezed and by 0 meV when stretched, so its dE/d ln V is 0.04 eV and its dE/dP is −0.2 meV per GPa.", "The integral of the spin density's size, which is 0.57 μB per atom, changes by −0.11% when squeezed and by +0.11% when stretched, so d ln m/d ln V is 0.11.", "A slope of under 1 eV in the volume is within the method's error, so even its sign is unsure.", "The remaining notes are on the crystal's structure and ground state.", "In its magnetic order, a distortion strains the crystal by up to 2.6% and shifts atoms by up to 0.05 Å, which is averaged out in the structure that is given.", "Without a U, the gap in r²SCAN of a compound with moments on an open d shell can be several times too narrow."]}, "run_times": {"this_property": ["r²SCAN relaxation in a fixed cell, 5 runs (28 atoms, 150 k-points, spin-polarised): from 21 s (1 step) to 48 s (4 steps) on 16 vCPUs (AMD EPYC), summing to 2.9 min.", "r²SCAN single point with band energies, 3 runs (28 atoms, 150 k-points, bands at 16 k-points, spin-polarised): 19 to 21 s each on 16 vCPUs (AMD EPYC), summing to 60 s.", "Together these used 62 vCPU-minutes."]}}